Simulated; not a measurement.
{"formula": "Ti2FeNiPd2Al2", "space_group": "P-4m2", "property": "altermagnetism and spin splitting", "method": {"name": "r²SCAN", "program": "dft", "known_error": "Its classing of a given order agreed with a second analysis for all 137 antiferromagnets in our tests, so it is as sure as the calculated order and structure."}, "notes": ["In the calculated order, spins are opposed in all of the Fe–Fe pairs at 4.27 Å and in none at 6.04 Å. The real crystal's pattern can be another.", "The remaining notes are on the crystal's structure and ground state.", "r²SCAN puts the magnetic metals Cr, Fe and Co too low in energy beside many of their compounds, so one that has been made can seem unstable, most of all where that element is among its competing phases.", "r²SCAN can give a metal moments that are too large, or that the real one lacks, and can choose the wrong order."], "values": {"is_altermagnet": false, "largest_spin_moment_within_a_sphere_μB": 2.03}, "structure": {"cell": {"a": 4.272, "c": 6.067}, "sites": [["Ti", "2g", 0, 0.5, 0.2493], ["Fe", "1a", 0, 0, 0], ["Ni", "1c", 0.5, 0.5, 0.5], ["Pd", "1b", 0.5, 0.5, 0], ["Pd", "1d", 0, 0, 0.5], ["Al", "2g", 0, 0.5, 0.7501]], "relaxed_in": "r²SCAN", "starting_structure": "a calculated one from the Open Quantum Materials Database"}, "ground_state": {"method": "r²SCAN", "program": "dft", "energy_above_hull_meV_per_atom": 26, "magnetic_order": "antiferromagnetic"}, "notes_on_the_results": {"notes": ["It isn't an altermagnet, since a translation takes one spin's atoms to the other's, which makes the two spins' bands the same at every k-point. None of the orders that were searched is one."]}}